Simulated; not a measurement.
{"formula": "Na3Sc2RhO6", "space_group": "C2/m", "property": "electric field gradients and quadrupole couplings", "method": {"name": "r²SCAN", "program": "dft", "known_error": "In our tests on 74 crystals, 83 quadrupole couplings of various elements lay typically 10% from the measured ones, and within 25% four times in five, though small ones can be far off."}, "notes": ["The gradients are for atoms at rest. Vzz is the tensor's principal value of largest size. A coupling is the size of eQVzz/h, for the isotope's tabulated quadrupole moment Q (Stone, IAEA, INDC(NDS)-0833, 2021). A site's number counts its element's sites in the structure's order.", "The remaining notes are on the crystal's structure and ground state.", "In our tests on compounds of Rh, Ir, Pd, Pt or Au with oxygen or a halogen, the gap in r²SCAN was typically 30 to 50% narrower than HSE06's, which may itself be too wide."], "structure": {"cell": {"a": 5.372, "b": 9.297, "c": 5.687, "beta": 108.25}, "sites": [["Na", "2a", 0, 0, 0], ["Na", "4g", 0, 0.3378, 0], ["Sc", "4h", 0, 0.1669, 0.5], ["Rh", "2d", 0, 0.5, 0.5], ["O", "4i", 0.237, 0, 0.7079], ["O", "8j", 0.2355, 0.3341, 0.7092]], "relaxed_in": "r²SCAN", "starting_structure": "a calculated one from the Alexandria database"}, "values": {"sites": {"Na1": {"Vzz_1e21_V_per_m2": -0.97, "asymmetry": 0.43, "Vzz_axis": "at 43° to its shortest bond (to O)", "isotope": "23Na", "quadrupole_coupling_size_MHz": 2.44, "highest_NQR_line_MHz": 1.25}, "Na2": {"Vzz_1e21_V_per_m2": -0.92, "asymmetry": 0.23, "Vzz_axis": "at 53° to its shortest bond (to O)", "isotope": "23Na", "quadrupole_coupling_size_MHz": 2.32, "highest_NQR_line_MHz": 1.17}, "Sc": {"Vzz_1e21_V_per_m2": 1.89, "asymmetry": 0.03, "isotope": "45Sc", "quadrupole_coupling_size_MHz": 10.0, "highest_NQR_line_MHz": 2.15}, "Rh": {"Vzz_1e21_V_per_m2": -3.99, "asymmetry": 0.03}, "O1": {"Vzz_1e21_V_per_m2": 8.43, "asymmetry": 0.0, "isotope": "17O", "quadrupole_coupling_size_MHz": 5.22, "highest_NQR_line_MHz": 1.57}, "O2": {"Vzz_1e21_V_per_m2": 8.45, "asymmetry": 0.02, "isotope": "17O", "quadrupole_coupling_size_MHz": 5.23, "highest_NQR_line_MHz": 1.57}}}, "ground_state": {"method": "r²SCAN", "program": "dft", "energy_above_hull_meV_per_atom": 8, "magnetic_order": "none"}, "run_times": {"this_property": ["r²SCAN single point with electric field gradients (12 atoms, 294 k-points): 22 s on 4 vCPUs (Intel Xeon)."]}}